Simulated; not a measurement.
{"material": "amorphous Ta₆₂Cu₂₃Ir₈Pt₇", "nominal_atomic_percent": {"Cu": 23.0, "Ir": 8.0, "Pt": 7.0, "Ta": 62.0}, "how_its_cells_were_made": "The learned potential PET-MAD-S 1.6 cooled 6 melts of about 100 atoms (starting temperature 2500 to 3000 K) at 20 to 24 K/ps, with its pressure corrected to DFT's, to 45% of their starting temperature, and then to 300 K in a few ps. VASP, in r²SCAN at one k-point, without spin, then relaxed each glass's atoms and volume at 0 K. So fast a quench leaves more disorder than a real glass has, and the composition may really crystallise or unmix.", "cell": "Number 6 of 6. One cell's values scatter about the glass's.", "atoms_in_the_cell": {"Cu": 23, "Ir": 8, "Pt": 7, "Ta": 63}, "structure": {"method": "A learned potential's quench, relaxed in r²SCAN by VASP.", "cubic_cell_side_angstrom": 11.845, "positions_angstrom": {"Cu": [[1.67, 9.7, 1.23], [6.12, 10.03, 6.95], [5.12, 0.63, 1.15], [4.78, 2.43, 8.03], [2.3, 10.35, 3.51], [5.95, 11.42, 8.88], [5.36, 2.53, 2.81], [7.83, 8.85, 11.63], [11.11, 9.4, 1.71], [6.68, 10.4, 1.59], [6.0, 5.42, 0.08], [8.59, 11.04, 9.28], [0.23, 7.65, 2.85], [11.64, 1.01, 3.0], [3.15, 11.5, 11.74], [2.8, 6.4, 9.6], [2.56, 0.5, 4.75], [9.96, 7.38, 8.76], [7.66, 6.06, 1.77], [7.09, 3.58, 7.37], [1.63, 8.33, 4.78], [0.16, 10.29, 4.31], [3.21, 0.1, 8.96]], "Ir": [[10.78, 3.48, 3.5], [9.61, 4.43, 1.18], [10.01, 6.33, 6.32], [2.25, 4.6, 5.97], [10.9, 10.17, 8.53], [0.11, 0.9, 5.53], [5.61, 8.4, 3.6], [9.76, 5.99, 3.5]], "Pt": [[6.69, 4.35, 9.71], [9.24, 10.81, 0.67], [2.32, 3.87, 8.57], [6.23, 4.78, 5.35], [7.78, 0.02, 6.9], [2.34, 0.89, 2.15], [2.76, 4.87, 3.18]], "Ta": [[10.07, 8.52, 4.49], [5.32, 7.0, 9.84], [4.95, 0.04, 3.87], [6.7, 1.89, 5.35], [10.88, 5.63, 10.78], [4.54, 0.13, 6.64], [9.09, 3.11, 10.83], [3.9, 9.35, 8.53], [10.56, 0.65, 10.52], [5.35, 10.22, 11.06], [0.85, 7.54, 0.13], [1.8, 10.57, 6.82], [7.54, 6.26, 7.8], [9.34, 1.49, 4.66], [9.61, 1.84, 7.67], [3.31, 8.55, 11.34], [2.35, 1.89, 6.9], [4.85, 1.46, 10.55], [0.4, 5.74, 8.02], [10.22, 10.97, 6.12], [0.37, 5.95, 4.84], [8.17, 6.31, 10.79], [3.34, 2.99, 1.1], [9.75, 11.04, 3.2], [1.81, 1.66, 10.69], [1.5, 4.64, 11.1], [4.62, 5.02, 7.47], [2.62, 7.37, 7.05], [0.91, 8.16, 9.21], [0.24, 11.7, 0.81], [4.0, 6.44, 4.87], [11.58, 3.16, 9.41], [9.48, 1.71, 1.54], [11.67, 8.38, 6.68], [8.32, 8.64, 2.44], [7.32, 0.81, 2.67], [7.58, 6.92, 4.68], [3.92, 9.51, 5.3], [1.28, 10.56, 10.28], [1.39, 2.83, 3.9], [6.66, 3.0, 0.55], [3.48, 5.91, 0.54], [4.1, 2.94, 5.01], [0.49, 5.3, 1.87], [5.66, 7.81, 1.02], [7.85, 3.69, 3.13], [4.21, 4.1, 10.4], [9.5, 4.64, 8.43], [7.27, 1.76, 9.11], [8.94, 4.13, 5.6], [10.0, 7.07, 1.02], [7.39, 10.27, 4.63], [10.43, 9.11, 10.84], [7.42, 0.41, 11.46], [4.16, 10.11, 1.85], [0.42, 0.6, 8.31], [5.61, 7.66, 6.82], [11.72, 2.8, 0.56], [5.34, 5.28, 2.71], [11.64, 3.33, 6.44], [8.63, 8.86, 6.91], [7.14, 8.81, 9.15], [2.89, 7.62, 2.52]]}}, "density": {"method": "The volume that VASP's r²SCAN gave after the learned potential's quench.", "known_error": "Against 31 measured amorphous metals it was 3% high on average, and its root-mean-square error in a change was 9%.", "g_per_cm3": 15.7}, "resistivity": {"method": "Calculated by the Kubo–Greenwood formula, in r²SCAN without spin, by our plane-wave PAW DFT code, at 500 eV on a shifted 3×3×3 mesh. The formula's delta function is broadened to a half-width of 0.1 eV at 1/e of its height. The conductivity is averaged over the axes. The structure is VASP's relaxed one, with no thermal motion, so the temperature enters only by the Fermi function. Spin–orbit coupling, localisation beyond the cell, and a real sample's impurities, voids and surfaces are left out.", "known_error": "It narrowly missed our bar on 93 measured amorphous metals with under 40% of Mn, Fe and Co. It was about 10% low on average, and the root-mean-square error of the logarithm was 26% (32% among films), against 53% for one constant. By a split made afterwards, the 71 that are based on transition metals give 21% against 28%, with 83% of clearly different pairs in the right order, where our bar is 85%. All ten that measure over 300 µΩ cm came out at 0.4 to 0.7 of that. Only one of the 93 held nitrogen, and none was a boride or phosphide of an early transition metal.", "at_300_k_microohm_cm": 165.0, "at_other_broadenings_microohm_cm": {"0.05 eV": 167.0, "0.2 eV": 165.0, "0.4 eV": 157.0}, "notes_on_the_results": {"cautions": ["Among the checked alloys that were calculated at 100 to 200 µΩ cm, one constant did as well as this method (22%), so a small difference from another such alloy may not be real."]}}, "density_of_states": {"method": "Our sums over the same levels, in r²SCAN without spin, by our plane-wave PAW DFT code, each broadened by exp(−x²/s²) with s = 0.15 eV, and counting both spins.", "known_error": "It wasn't checked against measurements. A measured Sommerfeld coefficient is larger than the bare one, by the electrons' coupling to vibrations and spins.", "at_the_fermi_level_per_ev_and_atom": 0.68}, "run_times": ["r²SCAN ground state and Kubo–Greenwood sums in our DFT code (101 atoms): 545 s on 16 vCPUs (AMD EPYC)."]}